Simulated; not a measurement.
{"title": "Selective deposition: a molecule's loss from a full layer of SiMe₂(nOct)(NMe₂) [(dimethylamino)dimethyl(octyl)silane] on bare Cu(111), by H₂ [hydrogen]", "notation": "A star marks what is bound to the surface. Where an atom or a bond is called the face's, it may be the layer's.", "scope": "Only a few sorts of loss were searched, and “the by-product” is whatever leaves the layer. The co-reactant has to react within the layer. Any that splits elsewhere on the metal and diffuses in is left out. No other isomer of what leaves was searched.", "series": [{"series": "Selective deposition: a molecule's loss from a layer of SiMe₂(nOct)(NMe₂) [(dimethylamino)dimethyl(octyl)silane] on each surface, by H₂ [hydrogen]", "what_changes": "the surface"}, {"series": "Selective deposition: a molecule's loss from a layer of each inhibitor on bare Cu(111), by H₂ [hydrogen]", "what_changes": "the inhibitor"}, {"series": "Selective deposition: a molecule's loss from a layer of SiMe₂(nOct)(NMe₂) [(dimethylamino)dimethyl(octyl)silane] on bare Cu(111), by each co-reactant", "what_changes": "the co-reactant"}], "method": {"slab": "The slab was cut from the bulk crystal, with 4 atomic layers. The lowest 2 are held at the bulk's places. Its pattern was then repeated in a wider cell. It carries a layer of SiC₁₂H₂₈N from SiMe₂(nOct)(NMe₂), held by C–Cu and N–Cu bonds (SiMe₂(nOct)(NMe₂) → SiC₁₂H₂₈N* + ½ H₂), with 2 in the cell, or 1.3 per nm². Learned potentials proposed that packing, and it's full by our own criterion. For each sort of loss up to three molecules were tried, from the half that the potential finds better held (or the nearest pairs, for a disulfide), and the easiest is given. A weaker one may go sooner, and the last ones later. For this record DFT relaxed all but the 54 held atoms of the slab's 192 (Cu₁₀₈Si₂C₂₄H₅₆N₂), in a periodic cell of 13.08 by 13.08 Å at 120° (1.48 nm²) that is 30 Å high.", "dft": "Plane-wave PAW DFT, with a cutoff of 510 eV (around which the plane waves fade out), a 2×2 mesh of k-points shifted from Γ by 0.5 and 0.5 of a step, Gaussian smearing of 0.2 eV and a dipole correction. Each gas is one molecule in a box, at the same cutoff. Structures were converged on r²SCAN+rVV10's own forces, to 0.03 eV/Å unless a doubt says otherwise, by our optimiser, in which a learned potential only chooses the next point. Each energy is then a single point with a search for lower electronic states, magnetic ones included. The values in optB88-vdW, rev-vdW-DF2 and RPBE are such single points on r²SCAN+rVV10's structures, and not those methods' own minima or saddles. RPBE has no dispersion term, so can put a state that dispersion binds, as it does a large adsorbed molecule, far too high.", "search_for_poses": "The bound state is the lowest unreacted one that the searches for reactions met, so only places near the reacting sites were tried.", "search_for_reactions": "The sorts of reaction were chosen by rule, from the molecule's groups and the face's sites. Each was searched with the potential PET-MAD (PET-MAD-S 1.6, learned from r²SCAN without spin), with D3(BJ) added, from many docked starts at a few sites of each kind, by climbing from half-made bonds and by driving them. DFT followed the likeliest paths of the likeliest sorts, going by their tops and by how firmly their products are held. A product is its own path's, and a lower one may lie at another site. A saddle has a negative curvature in DFT, and was followed down on both sides. No barrier was searched for between the gas, the bound state and a path's own start. A lower path, or another reaction altogether, may exist.", "warnings": "The optimiser's points go through the program's interface for dynamics, which can warn of a trajectory's energy whenever the search jumps to an unrelated structure. A real change of electronic state at a given structure shows against its single point, and is then listed as a doubt.", "states": "All of these are r²SCAN+rVV10's, unless a key names another method. An atom's number is its place in the cell, and a bonded neighbour is any atom within about 1.3 times the sum of the covalent radii, which at a saddle can be a mere contact. Energies count from the surface before the step, with any arriving gas far away. An imaginary wavenumber is from DFT's curvature along a direction that the optimiser's model gave, so its size is a lower limit. Where a molecule has no bound empty level, its LUMO is a state of its box. The dipole is the whole cell's, and is positive where its positive end is on top. Lists of vibrations hold the other atoms still, and so can give a smaller imaginary one. Positions are those of the molecule and the atoms that hold it, with the vacuum along +z."}, "known_errors": ["This method's transition states missed our check against measurements: r²SCAN+rVV10 put 18 of 19, mostly of small molecules on silicon and metals, lower against the gas than experiments do, and was off by 0.38 eV on average (76% of their mean size, or 3.7 decades in a rate at 250 °C), and rev-vdW-DF2 by 0.30 eV (59%). A second check judged r²SCAN+rVV10's mean errors by pass marks that we fixed beforehand. Its measurements are mostly of small molecules, and its desorptions mostly of weakly bound ones, near 200 K. The 55 free-energy barriers to desorption from metals were 22% off, mostly too high, which passes, but is no better than guessing one value for all (rev-vdW-DF2 was 30% off, mostly too low, and misses). Without Au and Ag r²SCAN+rVV10's error is 32%, which would miss. The 31 on bare oxides and graphite were 18% off, which passes (rev-vdW-DF2 was 29% off, and misses). The 20 prefactors of desorption were 1.5 decades off, mostly too high, which only just passes, but is no better than guessing one value for all. The 16 free-energy barriers to a first reaction on metals were 26% off, mostly too low, which misses (rev-vdW-DF2 was 26% off, mostly too low, and misses). The 14 free-energy barriers to a layer's decomposition on metals were 51% off, mostly too high, which misses, and is no better than guessing one value for all (rev-vdW-DF2 was 50% off, and misses). The worst was four times too high, in a perfect layer that left its fragments no free site, and 3 more layers gave no value. The 10 chances that a precursor reacts at a collision were 4.2 decades off, too high in 8, which misses, and is no better than guessing one value for all (rev-vdW-DF2 was 4.0 decades off, too high in 8, and misses). About half of those references are our estimates from the dose that saturates a face, whereas the calculation is for its best site. The 12 chances that H₂ or CH₄ reacts at a collision with a metal were 1.6 decades off, too high in 12, which passes (rev-vdW-DF2 was 1.0 decades off, too high in 10, and passes). The 43 full layers' densities were 27% off, which misses. On metals the outcome was right for 42 of 43 molecules that react on heating, and 18 of 27 that leave whole, which misses. Another 5 of its slowest cases hadn't ended. No rate was checked for a precursor of Mo, Ru or Hf, on a native oxide, or for any precursor on a layer.", "Outside the rates, energies are electronic ones, extrapolated to no smearing, with no zero-point, thermal or entropy terms and no spin–orbit coupling. They hold for this slab and coverage, and the slab's size wasn't varied for this case.", "The layer is one small, perfect patch, and its neighbours' rearranging adds noise to every energy. A molecule beside a gap, a step or an earlier loss may go much sooner. One that has made further bonds to the face or to its neighbours, which this layer leaves out, may go much later.", "These are calculated steps on ideal slabs, and no forecast of whether or where a film grows, even where the methods agree. A rule that we built on such steps called 22 of 50 published cases of selective deposition rightly (44%), where always saying “no selectivity” gets 25."], "reactions": [{"sort": "the group's replacement by the co-reactant", "equation": "C₁₂H₂₈NSi* + H₂ → SiMe₂(nOct)(NMe₂) + H*", "reacting_bonds": {"where_the_path's_search_began": "at a Cu atom bonded to nine Cu, for the first molecule that was tried", "bonds_to_form": ["H194–C152"], "bonds_to_break": ["H193–H194"], "pairs_that_the_search_drew_together": ["H193–Cu108"], "bonds_free_to_break_or_stay": ["C152–Cu88", "C152–Cu89", "C152–Cu107", "N185–Cu85"]}, "outcome": "Two saddles were found on the path.", "doubts": ["Some of these results are doubtful; see the notes after them."], "values": [{"quantity": "energy of the highest saddle, from the reactants apart", "eV": {"r²SCAN+rVV10": 0.42, "optB88-vdW": 0.69, "rev-vdW-DF2": 0.6, "RPBE": 0.85}, "agreement": "The slab's 3 methods with dispersion agree on the sign, and span 0.27 eV, or 64% of r²SCAN+rVV10's value. RPBE, without dispersion, has the same sign as r²SCAN+rVV10."}, {"quantity": "largest rise to a saddle on the path itself, between the two states that give it in r²SCAN+rVV10", "definition": "The energy of saddle 2 less that of intermediate 1. It's the path's largest rise from a minimum to a later saddle.", "eV": {"r²SCAN+rVV10": 1.02, "optB88-vdW": 0.82, "rev-vdW-DF2": 0.85, "RPBE": 0.93}, "agreement": "The slab's 3 methods with dispersion span 0.20 eV, or 20% of r²SCAN+rVV10's value."}, {"quantity": "reaction energy with all the products on the surface, from the reactants apart", "eV": {"r²SCAN+rVV10": -0.88, "optB88-vdW": -0.9, "rev-vdW-DF2": -0.85, "RPBE": -0.98}, "agreement": "The slab's 3 methods with dispersion agree on the sign, and span 0.05 eV, or 6% of r²SCAN+rVV10's value. RPBE, without dispersion, has the same sign as r²SCAN+rVV10."}, {"quantity": "reaction energy with the by-product in the gas, from the reactants apart", "eV": {"r²SCAN+rVV10": 0.71, "optB88-vdW": 0.89, "rev-vdW-DF2": 0.48, "RPBE": -2.41}, "agreement": "The slab's 3 methods with dispersion agree on the sign, and span 0.41 eV, or 58% of r²SCAN+rVV10's value. RPBE, without dispersion, has the opposite sign to r²SCAN+rVV10."}, {"quantity": "desorption energy of the by-product, which includes the surface's relaxation afterwards, with no barrier searched for", "eV": {"r²SCAN+rVV10": 1.59, "optB88-vdW": 1.79, "rev-vdW-DF2": 1.33, "RPBE": -1.43}, "agreement": "The slab's 3 methods with dispersion agree on the sign, and span 0.46 eV, or 29% of r²SCAN+rVV10's value. RPBE, without dispersion, has the opposite sign to r²SCAN+rVV10."}], "notes": ["Where two minima follow each other on the path, the saddle between them wasn't located. They can differ in conformation or in bonding."], "states": [{"state": "the path's start", "is": "a minimum", "energy_eV": 0.02, "lengths_Å": {"H194–C152": 3.57, "H193–H194": 0.75, "H193–Cu108": 2.65, "C152–Cu88": 2.38, "C152–Cu89": 2.5, "C152–Cu107": 2.07, "N185–Cu85": 2.26}, "bonded_neighbours_Å": {"Cu85": "N185 2.26, 9 Cu at 2.50 to 2.67", "Cu88": "9 Cu at 2.49 to 2.60", "Cu89": "9 Cu at 2.48 to 2.55", "Cu107": "C152 2.07, 9 Cu at 2.50 to 2.60", "Cu108": "9 Cu at 2.47 to 2.54", "C152": "H154 1.10, H153 1.11, Si151 1.86, Cu107 2.07", "N185": "C186 1.47, C184 1.47, Si151 1.80, Cu85 2.26", "H193": "H194 0.75", "H194": "H193 0.75"}, "bader_charges_e": {"Cu85": 0.15, "Cu88": 0.08, "Cu89": 0.07, "Cu107": 0.13, "Cu108": -0.02, "C152": -1.11, "N185": -1.42, "H193": -0.01, "H194": -0.02, "sum over the atoms from the gas": -0.03}, "work_function_eV": 3.5, "dipole_e_Å": 1.2}, {"state": "saddle 1", "is": "a saddle", "energy_eV": 0.42, "lengths_Å": {"H194–C152": 3.8, "H193–H194": 0.93, "H193–Cu108": 1.77, "C152–Cu88": 2.3, "C152–Cu89": 2.57, "C152–Cu107": 2.09, "N185–Cu85": 2.27}, "angles_deg": {"H193–H194–C152": 34, "Cu88–C152–H194": 113, "Cu89–C152–H194": 53, "Cu107–C152–H194": 72}, "imaginary_wavenumber_per_cm": 474, "bonded_neighbours_Å": {"Cu85": "N185 2.27, 9 Cu at 2.49 to 2.68", "Cu88": "C152 2.30, 9 Cu at 2.48 to 2.61", "Cu89": "9 Cu at 2.48 to 2.59", "Cu107": "C152 2.09, 9 Cu at 2.48 to 2.58", "Cu108": "H194 1.72, H193 1.77, 9 Cu at 2.48 to 2.59", "C152": "H154 1.10, H153 1.11, Si151 1.85, Cu107 2.09, Cu88 2.30", "N185": "C186 1.47, C184 1.47, Si151 1.80, Cu85 2.27", "H193": "H194 0.93, Cu108 1.77", "H194": "H193 0.93, Cu108 1.72"}, "bader_charges_e": {"Cu85": 0.15, "Cu88": 0.1, "Cu89": 0.07, "Cu107": 0.13, "Cu108": 0.07, "C152": -1.11, "N185": -1.43, "H193": -0.09, "H194": -0.07}, "work_function_eV": 3.44, "dipole_e_Å": 1.24}, {"state": "intermediate 1", "is": "a minimum", "energy_eV": -0.6, "lengths_Å": {"H194–C152": 4.69, "H193–H194": 2.63, "H193–Cu108": 1.75, "C152–Cu88": 2.26, "C152–Cu89": 2.65, "C152–Cu107": 2.1, "N185–Cu85": 2.29}, "bonded_neighbours_Å": {"Cu85": "N185 2.29, 9 Cu at 2.48 to 2.69", "Cu88": "C152 2.26, 9 Cu at 2.47 to 2.62", "Cu89": "H193 1.71, 9 Cu at 2.50 to 2.55", "Cu107": "C152 2.10, 9 Cu at 2.47 to 2.59", "Cu108": "H194 1.74, H193 1.75, 9 Cu at 2.48 to 2.59", "C152": "H154 1.10, H153 1.11, Si151 1.85, Cu107 2.10, Cu88 2.26", "N185": "C186 1.47, C184 1.47, Si151 1.80, Cu85 2.29", "H193": "Cu99 1.69, Cu89 1.71, Cu108 1.75", "H194": "Cu90 1.70, Cu95 1.72, Cu108 1.74"}, "bader_charges_e": {"Cu85": 0.15, "Cu88": 0.11, "Cu89": 0.16, "Cu107": 0.14, "Cu108": 0.18, "C152": -1.11, "N185": -1.43, "H193": -0.32, "H194": -0.31}, "work_function_eV": 3.52, "dipole_e_Å": 1.18, "other_bonds_since_the_reactants": "Cu89–H193, Cu90–H194, Cu95–H194, Cu99–H193 and Cu108–H194 formed"}, {"state": "intermediate 2", "is": "a minimum", "energy_eV": -0.53, "lengths_Å": {"H194–C152": 2.81, "H193–H194": 2.9, "H193–Cu108": 1.72, "C152–Cu88": 2.24, "C152–Cu89": 2.58, "C152–Cu107": 2.12, "N185–Cu85": 2.27}, "other_bonds_since_the_reactants": "Cu95–H193, Cu99–H193, Cu106–H194, Cu107–H194 and Cu108–H194 formed"}, {"state": "saddle 2", "is": "a saddle", "energy_eV": 0.41, "lengths_Å": {"H194–C152": 1.67, "H193–H194": 2.88, "H193–Cu108": 1.72, "C152–Cu88": 3.28, "C152–Cu89": 3.0, "C152–Cu107": 2.17, "N185–Cu85": 2.33}, "angles_deg": {"H193–H194–C152": 102, "Cu88–C152–H194": 95, "Cu89–C152–H194": 73, "Cu107–C152–H194": 47}, "imaginary_wavenumber_per_cm": 1115, "bonded_neighbours_Å": {"Cu85": "N185 2.33, 9 Cu at 2.51 to 2.65", "Cu88": "9 Cu at 2.44 to 2.57", "Cu89": "9 Cu at 2.45 to 2.62", "Cu107": "H194 1.59, C152 2.17, 9 Cu at 2.53 to 2.62", "Cu108": "H193 1.72, H194 1.82, 9 Cu at 2.45 to 2.62", "C152": "H154 1.09, H153 1.09, Si151 1.84, Cu107 2.17", "N185": "C186 1.47, C184 1.48, Si151 1.80, Cu85 2.33", "H193": "Cu108 1.72, Cu95 1.73, Cu99 1.74", "H194": "Cu107 1.59, Cu108 1.82"}, "bader_charges_e": {"Cu85": 0.13, "Cu88": -0.04, "Cu89": 0.0, "Cu107": 0.15, "Cu108": 0.13, "C152": -0.97, "N185": -1.43, "H193": -0.32, "H194": -0.09}, "work_function_eV": 3.5, "dipole_e_Å": 1.2, "other_bonds_since_the_reactants": "Cu95–H193 and Cu99–H193 formed"}, {"state": "the path's end", "is": "a minimum", "energy_eV": -0.88, "lengths_Å": {"H194–C152": 1.1, "H193–H194": 3.83, "H193–Cu108": 1.72, "C152–Cu88": 3.67, "C152–Cu89": 3.78, "C152–Cu107": 3.55, "N185–Cu85": 2.49}, "bonded_neighbours_Å": {"Cu85": "9 Cu at 2.50 to 2.66", "Cu88": "9 Cu at 2.47 to 2.54", "Cu89": "9 Cu at 2.48 to 2.54", "Cu107": "9 Cu at 2.47 to 2.54", "Cu108": "H193 1.72, 9 Cu at 2.48 to 2.57", "C152": "H153 1.09, H154 1.09, H194 1.10, Si151 1.85", "N185": "C186 1.47, C184 1.47, Si151 1.79", "H193": "Cu108 1.72, Cu95 1.74, Cu99 1.74", "H194": "C152 1.10"}, "bader_charges_e": {"Cu85": 0.11, "Cu88": -0.04, "Cu89": -0.03, "Cu107": -0.03, "Cu108": 0.07, "C152": -0.78, "N185": -1.43, "H193": -0.31, "H194": 0.02}, "work_function_eV": 3.56, "dipole_e_Å": 1.14, "other_bonds_since_the_reactants": "Cu95–H193 and Cu99–H193 formed"}, {"state": "the surface after the step", "is": "a minimum", "lengths_Å": {"H193–Cu108": 1.74}, "bonded_neighbours_Å": {"Cu85": "9 Cu at 2.50 to 2.52", "Cu88": "9 Cu at 2.50 to 2.53", "Cu89": "9 Cu at 2.49 to 2.54", "Cu107": "9 Cu at 2.49 to 2.52", "Cu108": "H193 1.74, 9 Cu at 2.48 to 2.58", "H193": "Cu95 1.70, Cu108 1.74, Cu99 1.74"}, "bader_charges_e": {"Cu85": -0.04, "Cu88": -0.03, "Cu89": -0.01, "Cu107": -0.03, "Cu108": 0.09, "H193": -0.3}, "work_function_eV": 3.9, "dipole_e_Å": 0.86, "other_bonds_since_the_reactants": "Cu95–H193 and Cu99–H193 formed"}, {"state": "the leaving gas", "is": "a molecule of SiC₁₂H₂₉N", "lengths_Å": {"H194–C152": 1.09}, "bonded_neighbours_Å": {"C152": "H153 1.09, H194 1.09, H154 1.09, Si151 1.87", "N185": "C184 1.45, C186 1.45, Si151 1.73", "H194": "C152 1.09"}, "bader_charges_e": {"C152": -0.73, "N185": -1.51, "H194": -0.01}, "homo_lumo_gap_eV": {"r²SCAN+rVV10": 4.72}}], "vibrations_at_its_top": {"method": "r²SCAN+rVV10, harmonic, with imaginary wavenumbers written as negative", "moving_atoms": "C12H30NSi", "zero_point_energy_less_the_reactants_eV": -0.0, "wavenumbers_per_cm": [3096, 3084, 3084, 3081, 3080, 3055, 3039, 3026, 3022, 3016, 3011, 3010, 3007, 3005, 2997, 2996, 2993, 2992, 2989, 2972, 2956, 2954, 2940, 2936, 2931, 2928, 2921, 2833, 1932, 1500, 1491, 1489, 1484, 1475, 1473, 1471, 1469, 1463, 1456, 1453, 1449, 1447, 1444, 1440, 1417, 1408, 1398, 1384, 1375, 1361, 1357, 1333, 1329, 1325, 1322, 1313, 1280, 1278, 1261, 1254, 1249, 1234, 1191, 1173, 1164, 1135, 1122, 1113, 1106, 1092, 1074, 1060, 1054, 1045, 1029, 1005, 993, 943, 936, 934, 917, 901, 899, 835, 803, 779, 766, 744, 734, 721, 711, 677, 664, 651, 603, 528, 510, 421, 419, 413, 395, 380, 362, 328, 320, 302, 286, 276, 262, 248, 245, 226, 225, 197, 192, 186, 170, 159, 148, 142, 134, 126, 115, 100, 81, 68, 65, 61, 48, 42, 34, -473]}, "positions_Å": {"saddle 1": "Cu85 2.81 5.02 12.34; Cu88 5.08 3.76 12.17; Cu89 7.28 4.99 12.14; Cu107 5.08 6.24 12.24; Cu108 7.27 7.58 12.14; Si151 4.18 5.73 15.15; C152 5.47 5.12 13.97; H153 5.43 4.03 14.14; H154 6.46 5.40 14.36; C155 4.55 5.10 16.89; H156 5.39 5.65 17.31; H157 3.70 5.24 17.56; H158 4.82 4.04 16.90; C159 5.64 14.43 18.71; C160 6.27 13.93 17.41; C161 6.02 12.45 17.17; C162 6.66 11.94 15.88; C163 6.66 10.42 15.73; C164 5.27 9.79 15.67; C165 5.35 8.28 15.46; C166 4.00 7.59 15.30; H167 6.08 13.93 19.57; H168 4.57 14.25 18.73; H169 5.80 15.51 18.84; H170 5.88 14.51 16.56; H171 7.35 14.11 17.44; H172 6.40 11.87 18.02; H173 4.94 12.27 17.14; H174 6.16 12.39 15.01; H175 7.70 12.29 15.84; H176 7.23 9.97 16.55; H177 7.19 10.16 14.80; H178 4.71 10.00 16.58; H179 4.71 10.24 14.84; H180 5.92 7.83 16.28; H181 5.95 8.09 14.55; H182 3.36 7.82 16.17; H183 3.49 8.00 14.42; C184 2.54 3.57 15.02; N185 2.64 4.98 14.61; C186 1.44 5.68 15.12; H187 2.48 3.48 16.12; H188 1.65 3.12 14.59; H189 3.41 3.01 14.67; H190 1.45 6.72 14.79; H191 1.39 5.64 16.21; H192 0.54 5.21 14.71; H193 8.08 6.62 13.38; H194 8.39 7.49 13.45", "the surface after the step": "Cu85 2.90 5.01 12.15; Cu88 5.07 3.76 12.13; Cu89 7.25 4.99 12.12; Cu95 9.38 8.78 12.12; Cu99 9.43 6.28 12.16; Cu107 5.08 6.27 12.13; Cu108 7.24 7.53 12.17; H193 8.71 7.56 13.09"}, "notes_on_the_results": {"doubts": ["In saddle 1 the molecule comes within 2.2 Å of its periodic image, so the values are those of a crowded layer."]}}], "rates": {"about": "Rates are by transition-state theory, from each named method's energies on r²SCAN+rVV10's structures, with a value for each temperature. The spread is the range of the methods' logarithms. rev-vdW-DF2 and optB88-vdW are close kin, so their agreement shows little. Gases are ideal, with their translation, rigid rotation, symmetry number and spin. Calculated vibrations are r²SCAN+rVV10's harmonic ones, of the whole molecule and of the surface's light atoms that it engages. A small imaginary one counts as real, and any under 50 cm⁻¹ is raised to that. Every site is taken to cover 0.2 nm², to match the calculated one, to ignore its neighbours and to trap each molecule that strikes it while it's empty. Desorption follows from that by detailed balance. “At once” marks a constant over kT/h, about 10¹³ s⁻¹, where this theory fails and no spread is given. A reaction's rate is how fast an unreacted site is converted for good, if that were its only reaction. A layer's group that leaves as a molecule counts as lost only once it's in the gas. The rate includes the wait for a molecule, so it can't exceed the collisions, and methods that all reach that limit may still differ on the barrier. Tunnelling, other conformers and a weakly bound molecule's free gliding are left out, so the spread isn't the whole error. These are single steps on an ideal face, and not rates of growth.", "celsius": [150, 250, 350, 450], "gas_pressure_Pa": 10, "log10_collisions_with_a_site_per_second": [5.3, 5.2, 5.2, 5.1], "reactions": [{"equation": "C₁₂H₂₈NSi* + H₂ → SiMe₂(nOct)(NMe₂) + H*", "vibrations": "calculated", "log10_reverse_rate_constant_per_second": {"r²SCAN+rVV10": [-1.3, 1.3, 3.1, 4.3], "rev-vdW-DF2": [-3.0, -0.1, 1.9, 3.3], "optB88-vdW": [-4.7, -1.4, 0.8, 2.4], "spread": [3.4, 2.7, 2.3, 1.9]}, "desorption_of_its_by_product": {"log10_prefactor_per_second_at_250_C": 20.2, "arrhenius_activation_energy_eV_at_250_C": {"r²SCAN+rVV10": 1.55, "rev-vdW-DF2": 1.29, "optB88-vdW": 1.74}, "log10_rate_constant_per_second": {"r²SCAN+rVV10": [1.8, 5.3, 7.7, 9.4], "rev-vdW-DF2": [4.8, 7.8, 9.8, 11.2], "optB88-vdW": [-0.6, 3.4, 6.1, 8.0], "spread": [5.4, 4.4, 3.7, 3.2]}}, "log10_chance_that_a_colliding_molecule_reacts_before_it_leaves": {"r²SCAN+rVV10": [-6.7, -5.7, -5.1, -4.6], "rev-vdW-DF2": [-8.7, -7.4, -6.5, -5.9], "optB88-vdW": [-9.8, -8.3, -7.3, -6.5], "spread": [3.1, 2.6, 2.2, 1.9]}, "log10_rate_per_site_per_second": {"r²SCAN+rVV10": [-1.4, -0.5, 0.1, 0.5], "rev-vdW-DF2": [-3.5, -2.2, -1.4, -0.7], "optB88-vdW": [-4.6, -3.1, -2.1, -1.4], "spread": [3.2, 2.6, 2.2, 1.9]}}]}, "notes_on_the_results": {"doubts": ["No bound state of the whole molecule was found."]}, "run_times": ["r²SCAN+rVV10 relaxation, with the learned potential PET-MAD choosing the steps, 6 runs (151 to 194 atoms): 343 to 1,577 s each on 16 vCPUs (AMD EPYC, Intel Xeon).", "r²SCAN+rVV10 single point, with a search for lower electronic states, 12 runs (151 to 194 atoms): 974 to 3,830 s each on 16 vCPUs (AMD EPYC, Intel Xeon).", "r²SCAN+rVV10 relaxation of a molecule in the DFT code, with the learned potential PET-MAD choosing the steps (2 atoms): 15 s on 8 vCPUs (AMD EPYC).", "r²SCAN+rVV10 single point of a molecule in the DFT code, with a search for lower electronic states (2 atoms): 15 s on 8 vCPUs (AMD EPYC).", "search for the step's paths with the learned potential PET-MAD and D3(BJ) (194 atoms): 7,998 s on 32 vCPUs (AMD EPYC).", "r²SCAN+rVV10 search for saddles and their ends in the DFT code, with the learned potential PET-MAD choosing the steps (194 atoms): 15,507 s on 16 vCPUs (AMD EPYC).", "r²SCAN+rVV10 relaxation of a molecule in the DFT code, with the learned potential PET-MAD choosing the steps (43 atoms): 264 s on 16 vCPUs (Intel Xeon).", "r²SCAN+rVV10 single point of a molecule in the DFT code, with a search for lower electronic states (43 atoms): 80 s on 16 vCPUs (Intel Xeon).", "anneals by molecular dynamics, and relaxations with a learned potential, and not DFT (151 atoms): 70 s on one shared H100.", "rev-vdW-DF2 single point of a molecule in the DFT code, with a search for lower electronic states (2 atoms): 9 s on 8 vCPUs (AMD EPYC).", "optB88-vdW single point of a molecule in the DFT code, with a search for lower electronic states (2 atoms): 10 s on 8 vCPUs (AMD EPYC).", "RPBE single point of a molecule in the DFT code, with a search for lower electronic states (2 atoms): 5 s on 8 vCPUs (AMD EPYC).", "rev-vdW-DF2 single point of a molecule in the DFT code, with a search for lower electronic states (43 atoms): 82 s on 16 vCPUs (Intel Xeon).", "optB88-vdW single point of a molecule in the DFT code, with a search for lower electronic states (43 atoms): 67 s on 16 vCPUs (Intel Xeon).", "RPBE single point of a molecule in the DFT code, with a search for lower electronic states (43 atoms): 35 s on 16 vCPUs (Intel Xeon).", "rev-vdW-DF2 single point, with a search for lower electronic states (192 atoms): 1,422 s on 16 vCPUs (Intel Xeon).", "optB88-vdW single point, with a search for lower electronic states (192 atoms): 1,836 s on 16 vCPUs (Intel Xeon).", "RPBE single point, with a search for lower electronic states (192 atoms): 2,089 s on 16 vCPUs (Intel Xeon).", "rev-vdW-DF2 single points on 6 structures in the DFT code, with a search for lower electronic states (194 atoms): 4,837 s on 16 vCPUs (Intel Xeon).", "optB88-vdW single points on 6 structures in the DFT code, with a search for lower electronic states (194 atoms): 10,552 s on 16 vCPUs (Intel Xeon).", "RPBE single points on 6 structures in the DFT code, with a search for lower electronic states (194 atoms): 13,278 s on 16 vCPUs (Intel Xeon).", "r²SCAN+rVV10 force constants by finite differences in the DFT code, 14 runs (43 to 194 atoms): 679 to 15,764 s each on 16 vCPUs (AMD EPYC, Intel Xeon).", "r²SCAN+rVV10 force constants by finite differences in the DFT code (2 atoms): 29 s on 8 vCPUs (AMD EPYC)."]}